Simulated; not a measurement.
{"formula": "C", "space_group": "Fd-3m", "property": "relaxed structure and ground state", "method": {"name": "SCAN", "program": "VASP 6.6.1", "in_general": "The crystal is relaxed with density functional theory in VASP, a plane-wave PAW code, using SCAN, a meta-GGA functional, with spin. DFT starts from a learned potential's guess (PET-MAD or PET-OMat) where that lies near the starting structure, and from the starting structure too where the guess goes far. A few collinear magnetic orders are tried wherever a moment survives, and the relaxation keeps the starting symmetry unless such an order lowers it. All this is at 0 K, for perfectly ordered crystals, without zero-point energy, spin–orbit coupling, a Hubbard U or long-range dispersion forces. VASP gives the energies, forces and stresses, and our own optimiser moves the atoms and the cell, with the stress corrected for the finite cutoff."}, "structure": {"origin_choice": 2, "cell": {"a": 3.552}, "sites": [["C", "8a", 0.125, 0.125, 0.125]], "relaxed_in": "SCAN", "starting_structure": "a measured one from the Crystallography Open Database", "before_relaxation": {"space_group": "Fd-3m", "origin_choice": 2, "cell": {"a": 3.567}, "sites": [["C", "8a", 0.125, 0.125, 0.125]]}}, "values": {"volume_Å3_per_atom": 5.6, "density_g_per_cm3": 3.56, "formation_energy_eV_per_atom": 0.092, "band_gap_eV": 4.56, "least_direct_gap_eV": 6.17, "magnetic_order": "none"}, "measured": ["Measured at 293 K: a = 3.567 Å (Houben et al., Journal of Applied Crystallography, 2023; COD 2300702). The relaxed volume is 1.3% smaller."], "notes_on_the_results": {"notes": ["Relaxed C: space group Fd-3m, 2 atoms in the primitive cell, 5.60 Å³ per atom, 3.56 g/cm³", "Neighbours: C has 4 C at 1.54 Å.", "Formation energy: 0.092 eV per atom, from graphite (space group P6_3/mmc).", "Magnetism: no moments survive from a start with parallel spins.", "Band gap (SCAN): 4.56 eV, indirect, from Γ to a point near k = (0.73, 0, 0). The least direct gap is 6.17 eV, at Γ. Here k is in the reciprocal axes of the conventional cell."]}, "run_times": {"this_calculation": ["VASP, SCAN single point, 2 runs (2 atoms): 16 s (12×12×12 k-mesh) and 19 s (7×7×7 k-mesh, spin-polarised, light settings) on 4 vCPUs (AMD EPYC).", "The learned potential PET-OMat, finite-difference Hessian to precondition DFT's relaxation (2 atoms): 9 s on 4 vCPUs (AMD EPYC).", "VASP, SCAN relaxation (2 atoms, 7×7×7 k-mesh, 2 steps): 21 s on 4 vCPUs (AMD EPYC).", "VASP, SCAN single point with band energies (2 atoms, 9×9×9 k-mesh, bands at 154 k-points): 44 s on 4 vCPUs (AMD EPYC).", "Together these used 7.3 vCPU-minutes."]}}